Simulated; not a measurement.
{"formula": "BiNiNpO6", "space_group": "P-31c", "property": "altermagnetism and spin splitting", "method": {"name": "r²SCAN+U (U = 2.4 eV on Ni and 1 eV on Np)", "program": "dft", "known_error": "Its classing of a given order agreed with a second analysis for all 137 antiferromagnets in our tests, so it is as sure as the calculated order and structure."}, "notes": ["These values belong to the calculated collinear order, which may well not be the real one, and another order would have others.", "The values leave out spin–orbit coupling.", "The remaining notes are on the crystal's structure and ground state.", "The ground state's two gaps alone don't show whether spin–orbit coupling has inverted the bands.", "In our tests on oxides of divalent Mn or Ni, the gap in r²SCAN with a U was mostly too narrow, by up to 1.8 eV.", "With spin–orbit coupling a gap in r²SCAN+U is usually too narrow, unless the bands are inverted, so it needn't be nearer the real one than the gap without.", "r²SCAN+U can choose the wrong magnetic order, or give one to a crystal that really has none."], "caution": "The crystal's structure or ground state is in some doubt; see the notes after the results.", "values": {"is_altermagnet": false, "largest_spin_moment_within_a_sphere_μB": 1.67}, "structure": {"cell": {"a": 5.301, "c": 10.117}, "sites": [["Bi", "2b", 0, 0, 0], ["Ni", "2c", "1/3", "2/3", 0.25], ["Np", "2d", "2/3", "1/3", 0.25], ["O", "12i", 0.0072, 0.3599, 0.6394]], "relaxed_in": "r²SCAN+U (U = 2.4 eV on Ni and 1 eV on Np)", "starting_structure": "a calculated one from the Alexandria database"}, "ground_state": {"method": "r²SCAN+U", "program": "dft", "energy_above_hull_meV_per_atom": 86, "magnetic_order": "antiferromagnetic", "kind_of_order_is_decided_in_this_method": false}, "notes_on_the_results": {"notes": ["In the calculated order, spins are parallel out to 5.30 Å, and opposed in all of the Ni–Ni pairs at 5.91 Å and in all at 7.94 Å. The real crystal's pattern can be another.", "It isn't an altermagnet, since an inversion takes one spin's atoms to the other's, which makes the two spins' bands the same at every k-point. None of the orders that were searched is one.", "The remaining notes are on the crystal's structure and ground state.", "The magnetic order is undecided, since the lowest states are too close to rank with confidence.", "The gap depends on the order: in r²SCAN+U and on the same k-points, another state, with a net moment of 2.0 μB per formula unit, has a gap that is 0.18 eV narrower."]}}